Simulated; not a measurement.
{"material": "amorphous SiO₂/largely crystalline HfO₂ with an oxide layer of 75% U and 25% Te", "family": "dipole layers between amorphous silica and largely crystalline hafnia", "design": {"dopant": "Te", "codopant": "U", "share": 75}, "added_cations_1e14_per_cm2": {"Te": 1.81, "U": 5.44}, "method": "Learned potentials made this structure. NEP89 quenched the two films, and PET-MAD relaxed them, and then, with every mass set to 25 u, melted the middle of the stack at 5000 K, held it at 3200 K for 4.5 ps, cooled it to 1400 K in 9 ps and then to 100 K, and relaxed it. r²SCAN at 500 eV (PAW, Γ point, dipole correction) then relaxed it for up to 12 steps, towards 0.12 eV/Å. Atoms tagged 0 stayed where the potentials put them, and those tagged 2 moved as one body. The undoped stacks' and crystalline oxides' values were calculated beforehand in the DFT code, with the same PAW files. A threshold shift is the vacuum step of a blank, which is the same stack with a layer of HfO₂, less this stack's.", "check_against_measurements": "This method missed its check: for six elements, differences between mean shifts were 0.32 V off, where 0.25 was allowed and predicting no change gives 0.44. That supports a large change's direction, and not its size. The other quantities are unchecked. No measured shift was compared for Te. No measured shift was compared for U.", "limits": "There is no silicon channel, gate metal or fixed charge, and the layer was put at the interface by hand. The potentials have no explicit long-range electrostatics. PET-MAD's energies favour large dipoles more than r²SCAN's do, so it probably exaggerates differences between layers. The slab's free faces can set its gap. The melt's height is fixed by an assumed volume for each oxide, which the added thickness mostly repeats.", "note": "This is one small glass. Its step scatters from glass to glass by 0.6 to 1.2 V, depending on the layer, so only the mean of many is a prediction. A state's shares are as the DFT code divides it among the atoms, and another division would give other shares.", "zero_of_the_shifts": "The blank only adds HfO₂ to HfO₂, which should shift nothing, yet its vacuum step lies 0.26 ± 0.05 V from that of the stack with no layer, for an unknown cause. So the zero of these shifts is unsure by about that much, and those from the blank were mostly more negative than the measured ones.", "threshold_shift_of_all_cells_V": {"mean": -0.305, "standard_error": 0.071, "cells": 121, "mean_from_the_stack_with_no_layer": -0.029}, "r2SCAN": {"vacuum_step_hafnia_less_silica_eV": -1.165, "slab_gap_eV": 1.617, "highest_filled_state_shares": {"O": 0.78, "Si": 0.0, "Hf": 0.02, "U": 0.19, "Te": 0.0}, "lowest_empty_state_shares": {"O": 0.11, "Si": 0.0, "Hf": 0.01, "U": 0.88, "Te": 0.0}, "threshold_shift_V": -0.525, "largest_force_left_eV_per_angstrom": 0.064, "dopants": {"Te": {"effective_coordination_number": 3.3, "oxygen_bond_angstrom": 1.928, "share_of_its_oxygens_on_Si": 0.0, "share_of_its_oxygens_on_Hf": 1.0}, "U": {"effective_coordination_number": 3.82, "oxygen_bond_angstrom": 1.972, "share_of_its_oxygens_on_Si": 0.15, "share_of_its_oxygens_on_Hf": 0.5}}, "Si_O_Si_bridges": 46, "oxygens_on_one_Si": 4, "O_O_bonds": 0}, "structure_from_the_learned_potentials": {"cell_angstrom": [10.5, 10.5, 30.0], "elements": "O O O O O O O O O Si O O Si Si O Si Si Si O O O O O O O Si O O O O O Si O O O O O O O O O O Si Si Si O Si O O O Si O O O Si Si O O Si Si Si O Si O Si Si O O Si O Si Si O Hf O O O O O O O Hf Hf O O O Hf Hf O Hf O O O Hf Hf O Hf O O O Hf O O O O O O Hf O O O O Hf O O Hf O Hf Hf O O O O Hf O Hf O O O O O Hf O Hf Hf O Hf Hf O Hf O Hf O O O O U O O O U O O Te O O O O O U O U O O O U U O O O O Te O O", "tags": "100100010010101110101101110110001101111000110010000000101110111110110000222121121221112121122211111112121211212221111122122112111222221221222122111111111111111111111111111111", "positions_angstrom": [[2.51, 2.619, 9.945], [7.977, 2.748, 6.637], [0.426, 9.484, 7.219], [6.018, 7.776, 16.032], [2.584, 2.646, 5.509], [4.185, 0.449, 5.97], [9.515, 9.741, 5.032], [1.619, 5.796, 9.614], [2.039, 4.202, 7.536], [7.746, 1.691, 7.832], [0.128, 9.912, 11.946], [6.371, 1.012, 7.376], [2.672, 1.166, 9.227], [0.568, 9.525, 5.593], [6.373, 3.933, 12.436], [5.295, 5.059, 9.439], [1.702, 5.906, 11.215], [9.56, 9.828, 8.007], [6.501, 10.074, 9.945], [1.297, 8.131, 5.095], [8.649, 6.137, 9.872], [4.188, 0.634, 9.398], [8.597, 4.931, 5.395], [8.688, 8.169, 11.628], [7.508, 2.029, 9.412], [2.38, 2.941, 11.555], [0.085, 3.268, 6.007], [8.305, 5.815, 12.426], [5.494, 6.252, 10.525], [8.351, 9.051, 7.251], [9.152, 0.88, 7.837], [5.559, 10.349, 6.628], [3.827, 2.821, 12.303], [0.252, 6.532, 11.602], [2.138, 6.81, 7.271], [1.806, 0.124, 10.13], [9.633, 9.376, 9.542], [6.012, 1.583, 11.546], [1.779, 4.409, 11.822], [9.245, 4.48, 7.979], [2.243, 1.184, 7.662], [7.773, 6.522, 7.346], [9.164, 6.627, 11.318], [4.548, 7.331, 11.335], [9.147, 3.828, 6.471], [1.614, 5.299, 5.213], [5.302, 3.021, 11.661], [8.038, 7.598, 5.01], [1.598, 0.23, 5.26], [6.657, 4.666, 8.606], [1.607, 3.85, 6.017], [4.051, 5.562, 8.529], [10.165, 6.702, 6.375], [6.602, 9.758, 5.489], [7.099, 0.942, 10.566], [1.216, 6.734, 5.936], [7.375, 9.385, 13.864], [2.758, 4.931, 17.171], [5.019, 9.737, 9.406], [2.69, 1.112, 6.092], [7.548, 4.62, 13.29], [3.032, 6.746, 11.634], [9.306, 9.605, 11.113], [4.346, 8.601, 10.326], [1.511, 0.206, 11.735], [8.066, 5.465, 8.527], [4.979, 3.697, 10.228], [8.394, 0.41, 11.354], [8.619, 6.443, 5.974], [5.19, 9.317, 7.86], [2.451, 5.576, 8.284], [8.099, 9.102, 5.64], [5.464, 3.993, 23.173], [3.995, 7.493, 24.56], [2.699, 2.246, 24.935], [4.729, 7.721, 20.708], [5.141, 9.243, 24.986], [1.574, 0.635, 19.225], [7.934, 2.001, 16.206], [7.994, 3.994, 22.983], [5.415, 3.018, 17.505], [6.581, 5.743, 23.464], [1.33, 2.246, 23.46], [5.923, 4.027, 19.901], [1.496, 5.866, 21.419], [6.906, 5.846, 21.275], [1.332, 9.245, 23.458], [5.557, 6.049, 19.676], [10.392, 2.243, 24.987], [8.1, 0.473, 20.894], [10.192, 1.809, 17.455], [2.7, 9.248, 24.933], [2.698, 5.749, 24.934], [3.994, 0.493, 24.563], [2.395, 4.097, 20.807], [9.449, 0.399, 19.392], [7.765, 3.847, 20.768], [9.398, 6.879, 18.498], [8.476, 7.156, 15.41], [4.632, 0.518, 18.123], [8.407, 0.68, 17.678], [2.744, 7.495, 22.976], [6.924, 0.506, 19.156], [5.139, 5.742, 24.986], [7.979, 3.161, 18.647], [7.949, 5.746, 24.939], [8.634, 3.666, 13.93], [0.181, 2.057, 19.443], [0.214, 3.996, 23.174], [9.268, 5.379, 20.668], [0.215, 7.495, 23.173], [10.393, 9.245, 24.986], [9.245, 7.494, 24.566], [6.75, 9.455, 21.322], [6.725, 2.097, 21.283], [7.865, 7.472, 17.326], [1.66, 6.99, 19.013], [2.766, 10.415, 17.696], [3.993, 3.992, 24.564], [7.995, 0.495, 22.981], [1.74, 9.209, 21.405], [7.951, 2.246, 24.941], [7.996, 7.494, 22.982], [5.351, 2.044, 19.478], [3.25, 9.266, 19.379], [6.582, 2.245, 23.466], [9.277, 8.976, 20.952], [10.354, 1.054, 14.651], [4.384, 3.82, 14.931], [2.744, 0.495, 22.977], [5.466, 0.495, 23.174], [9.247, 0.493, 24.564], [0.216, 0.495, 23.17], [1.33, 5.746, 23.46], [5.396, 9.336, 19.646], [5.141, 2.244, 24.99], [6.582, 9.244, 23.463], [2.717, 0.449, 20.86], [5.468, 7.494, 23.172], [9.244, 3.994, 24.567], [7.95, 9.247, 24.938], [2.707, 7.491, 20.698], [2.742, 3.995, 22.979], [10.392, 5.745, 24.988], [4.7, 0.401, 20.716], [0.955, 4.037, 19.273], [3.332, 3.065, 16.164], [3.699, 5.474, 20.21], [2.882, 0.732, 15.473], [0.923, 6.799, 16.329], [8.806, 7.217, 20.701], [9.221, 2.394, 20.858], [2.457, 2.181, 17.527], [4.229, 7.146, 16.397], [6.697, 5.641, 14.28], [1.008, 9.889, 16.688], [3.36, 8.801, 16.317], [1.419, 2.181, 21.316], [1.43, 3.318, 15.165], [9.983, 2.724, 15.454], [1.377, 1.802, 12.116], [0.839, 5.687, 17.75], [2.512, 10.069, 12.817], [6.75, 5.635, 17.914], [0.631, 8.468, 14.221], [7.11, 7.62, 14.006], [1.61, 9.854, 14.798], [4.602, 7.291, 18.216], [8.173, 9.379, 17.091], [5.358, 7.668, 12.691], [3.584, 2.581, 20.134], [7.102, 3.85, 17.059], [7.016, 7.796, 19.283], [9.796, 4.367, 16.542]]}, "structure_after_r2SCAN": {"cell_angstrom": [10.5, 10.5, 30.0], "elements": "O O O O O O O O O Si O O Si Si O Si Si Si O O O O O O O Si O O O O O Si O O O O O O O O O O Si Si Si O Si O O O Si O O O Si Si O O Si Si Si O Si O Si Si O O Si O Si Si O Hf O O O O O O O Hf Hf O O O Hf Hf O Hf O O O Hf Hf O Hf O O O Hf O O O O O O Hf O O O O Hf O O Hf O Hf Hf O O O O Hf O Hf O O O O O Hf O Hf Hf O Hf Hf O Hf O Hf O O O O U O O O U O O Te O O O O O U O U O O O U U O O O O Te O O", "tags": "100100010010101110101101110110001101111000110010000000101110111110110000222121121221112121122211111112121211212221111122122112111222221221222122111111111111111111111111111111", "positions_angstrom": [[2.456, 2.611, 9.941], [7.977, 2.748, 6.637], [0.426, 9.484, 7.219], [5.6, 7.84, 16.037], [2.584, 2.646, 5.509], [4.185, 0.449, 5.97], [9.515, 9.741, 5.032], [1.579, 5.772, 9.597], [2.039, 4.202, 7.536], [7.746, 1.691, 7.832], [0.103, 9.892, 11.947], [6.371, 1.012, 7.376], [2.648, 1.159, 9.232], [0.568, 9.525, 5.593], [6.212, 4.02, 12.443], [5.29, 5.055, 9.439], [1.624, 5.891, 11.198], [9.56, 9.828, 8.007], [6.458, 10.083, 9.978], [1.297, 8.131, 5.095], [8.595, 6.128, 9.9], [4.171, 0.641, 9.395], [8.597, 4.931, 5.395], [8.629, 8.191, 11.628], [7.498, 2.024, 9.412], [2.306, 2.928, 11.545], [0.085, 3.268, 6.007], [8.194, 5.864, 12.473], [5.445, 6.243, 10.545], [8.351, 9.051, 7.251], [9.152, 0.88, 7.837], [5.559, 10.349, 6.628], [3.76, 2.805, 12.281], [0.173, 6.508, 11.604], [2.138, 6.81, 7.271], [1.799, 0.109, 10.145], [9.622, 9.376, 9.543], [6.014, 1.629, 11.563], [1.716, 4.4, 11.815], [9.245, 4.48, 7.979], [2.243, 1.184, 7.662], [7.773, 6.522, 7.346], [9.078, 6.639, 11.352], [4.463, 7.326, 11.303], [9.147, 3.828, 6.471], [1.614, 5.299, 5.213], [5.232, 3.032, 11.647], [8.038, 7.598, 5.01], [1.598, 0.23, 5.26], [6.657, 4.666, 8.606], [1.607, 3.85, 6.017], [4.051, 5.562, 8.529], [10.165, 6.702, 6.375], [6.602, 9.758, 5.489], [7.075, 0.954, 10.575], [1.216, 6.734, 5.936], [7.107, 9.449, 13.933], [2.25, 5.125, 17.416], [4.99, 9.741, 9.403], [2.69, 1.112, 6.092], [7.366, 4.704, 13.313], [2.954, 6.738, 11.597], [9.277, 9.607, 11.11], [4.295, 8.59, 10.287], [1.483, 0.196, 11.746], [8.066, 5.465, 8.527], [4.945, 3.68, 10.195], [8.371, 0.413, 11.359], [8.619, 6.443, 5.974], [5.19, 9.317, 7.86], [2.451, 5.576, 8.284], [8.099, 9.102, 5.64], [4.928, 4.146, 23.374], [3.459, 7.646, 24.761], [2.163, 2.399, 25.136], [4.178, 7.847, 20.831], [4.605, 9.396, 25.187], [1.129, 0.852, 19.41], [7.499, 2.146, 16.374], [7.458, 4.147, 23.184], [4.966, 3.15, 17.696], [6.045, 5.896, 23.665], [0.794, 2.399, 23.661], [5.442, 4.186, 20.1], [1.012, 5.999, 21.622], [6.34, 6.069, 21.42], [0.796, 9.398, 23.659], [4.981, 6.186, 19.783], [9.856, 2.396, 25.188], [7.631, 0.607, 21.102], [9.735, 1.961, 17.656], [2.164, 9.401, 25.134], [2.162, 5.902, 25.135], [3.458, 0.646, 24.764], [1.892, 4.245, 21.017], [8.985, 0.554, 19.598], [7.292, 4.02, 20.968], [8.845, 7.044, 18.718], [8.115, 7.374, 15.611], [4.25, 0.592, 18.347], [7.92, 0.856, 17.899], [2.209, 7.648, 23.177], [6.464, 0.673, 19.401], [4.603, 5.895, 25.186], [7.5, 3.322, 18.827], [7.413, 5.899, 25.14], [8.383, 3.716, 14.008], [-0.309, 2.219, 19.658], [-0.322, 4.148, 23.375], [8.706, 5.628, 20.946], [-0.32, 7.648, 23.374], [9.857, 9.398, 25.187], [8.709, 7.647, 24.767], [6.318, 9.5, 21.494], [6.226, 2.257, 21.486], [7.388, 7.633, 17.478], [1.116, 7.162, 19.213], [2.325, 10.634, 17.899], [3.457, 4.145, 24.765], [7.459, 0.648, 23.182], [1.229, 9.372, 21.596], [7.415, 2.4, 25.141], [7.46, 7.646, 23.182], [4.871, 2.192, 19.714], [2.73, 9.437, 19.553], [6.046, 2.398, 23.666], [8.831, 9.138, 21.177], [10.033, 1.264, 14.794], [3.904, 4.281, 15.186], [2.208, 0.648, 23.178], [4.93, 0.648, 23.374], [8.711, 0.646, 24.765], [-0.32, 0.648, 23.37], [0.794, 5.899, 23.661], [4.871, 9.497, 19.79], [4.605, 2.397, 25.191], [6.046, 9.397, 23.664], [2.232, 0.608, 21.068], [4.932, 7.647, 23.373], [8.708, 4.147, 24.768], [7.414, 9.4, 25.139], [2.156, 7.653, 20.89], [2.206, 4.148, 23.18], [9.856, 5.898, 25.189], [4.224, 0.508, 20.94], [0.456, 4.193, 19.467], [2.916, 3.344, 16.363], [3.158, 5.593, 20.304], [2.616, 1.053, 15.567], [0.358, 6.921, 16.562], [8.055, 7.462, 20.924], [8.705, 2.555, 21.06], [2.163, 2.34, 17.737], [3.787, 7.373, 16.459], [6.528, 5.701, 14.317], [0.726, 10.132, 16.766], [3.06, 9.085, 16.385], [0.892, 2.338, 21.509], [1.009, 3.535, 15.425], [9.563, 2.87, 15.658], [1.297, 1.795, 12.107], [0.299, 5.826, 17.979], [2.443, 10.125, 12.893], [6.245, 5.776, 18.068], [0.536, 8.685, 14.399], [6.861, 7.689, 14.071], [1.416, 10.164, 14.868], [4.15, 7.489, 18.276], [7.64, 9.557, 17.33], [5.207, 7.705, 12.687], [3.121, 2.699, 20.427], [6.637, 4.0, 17.235], [6.46, 7.974, 19.419], [9.253, 4.511, 16.733]]}, "run_times": ["melt and quench of 2 cells with the learned potential PET-MAD, 64 runs (174 atoms): 2,227 to 6,177 s each on 4 vCPUs (AMD EPYC, Intel Xeon).", "r²SCAN relaxation, 127 runs (174 atoms): 573 to 6,241 s each on 16 vCPUs (AMD EPYC, Intel Xeon).", "HSE06 single point, 4 runs (174 atoms): 844 to 1,177 s each on 16 vCPUs (AMD EPYC)."]}